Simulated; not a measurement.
{"formula": "SrHgO2", "space_group": "R-3m", "property": "dielectric response", "method": {"name": "r²SCAN perturbation theory, at 0 K", "program": "dft", "known_error": "In our tests against measurements, in r²SCAN, electronic permittivities of main-group and closed-shell compounds were typically 4% too high (65 crystals), and static ones under 20 were 4% off (85, mostly measured at room temperature)."}, "notes": ["The indices and the reflectance, at normal incidence, hold well below the gap and above the vibrations, and the polarisability is by Clausius and Mossotti's relation. A single permittivity is a mean over directions, and the single index and the reflectance follow from the mean electronic permittivity. The principal indices are listed lowest first, and the birefringence is their spread.", "Tensors have x along a and y in the plane of a and b, and a Born tensor is that of the atom at its site's listed position, with a row for each direction of the field.", "The listed frequencies are harmonic, at Γ and transverse, with each degenerate set given once. Stability away from Γ wasn't calculated.", "The values leave out spin–orbit coupling.", "The remaining notes are on the crystal's structure and ground state.", "A measured crystal that otherwise matches it is reported with a distortion to a lower symmetry, which the calculated one lacks.", "The gap in r²SCAN is typically 20 to 30% too narrow, by our tests."], "caution": "Some of these results are doubtful; see the notes after them.", "structure": {"cell": {"a": 3.833, "c": 19.06}, "sites": [["Sr", "3a", 0, 0, 0], ["Hg", "3b", 0, 0, 0.5], ["O", "6c", 0, 0, 0.3969]], "relaxed_in": "r²SCAN", "starting_structure": "a calculated one from the Materials Project"}, "values": {"static_permittivity": 6.87, "electronic_permittivity": 3.55, "ionic_permittivity": 3.32, "refractive_index": 1.88, "principal_refractive_indices": [1.788, 1.788, 2.062], "birefringence": 0.274, "reflectance_below_the_gap": 0.094, "electronic_polarisability_Å3_per_formula_unit": 8.86, "static_permittivity_tensor": [[6.25, 0, 0], [0, 6.25, 0], [0, 0, 8.11]], "electronic_permittivity_tensor": [[3.2, 0, 0], [0, 3.2, 0], [0, 0, 4.25]], "born_charges_e": [{"site": "Sr", "mean": 2.59, "tensor": [[2.49, 0, 0], [0, 2.49, 0], [0, 0, 2.79]]}, {"site": "Hg", "mean": 1.11, "tensor": [[0.28, 0, 0], [0, 0.28, 0], [0, 0, 2.78]]}, {"site": "O", "mean": -1.85, "tensor": [[-1.38, 0, 0], [0, -1.38, 0], [0, 0, -2.78]]}], "infrared_active_frequencies_cm-1": [94, 173, 272, 612], "permittivity_that_each_adds": [0.39, 0.75, 1.65, 0.53], "other_optical_frequencies_cm-1": [232, 656], "highest_polar_longitudinal_frequency_cm-1": 721}, "ground_state": {"method": "r²SCAN", "program": "dft", "energy_above_hull_meV_per_atom": 0, "magnetic_order": "none"}, "notes_on_the_results": {"notes": ["The k-mesh may be coarse for the vibrations. It wasn't refined further, since a small error in their forces would change the static permittivity by under 4%.", "Of the 3.32 that the ions add to the mean permittivity, 1.65 comes from the vibration at 272 cm⁻¹ (kinetic energy 86% O and 13% Sr), 0.75 from that at 173 cm⁻¹ (73% Sr and 24% Hg) and 0.53 from that at 612 cm⁻¹ (87% O and 13% Hg). The lowest vibration that adds 0.1 or more is at 94 cm⁻¹ (60% Sr and 36% Hg), and adds 0.39. The polar vibrations' mean frequency, weighted by what each adds and taken over inverse squares, is 190 cm⁻¹.", "The lowest optical vibration's kinetic energy is 60% Sr and 36% Hg, and the highest one's 100% O.", "The structure's symmetry forbids piezoelectricity."]}, "run_times": {"this_property": ["r²SCAN DFPT Γ-point phonons, permittivity and Born charges with their ground state (4 atoms, 108 k-points, further k-points of its own for the field's response): 18 s on 4 vCPUs (AMD EPYC)."]}}